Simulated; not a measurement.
{"formula": "NpSb", "space_group": "P4/mmm", "property": "Mössbauer parameters", "of": {"nucleus": "237Np"}, "method": {"name": "r²SCAN+rVV10", "program": "dft", "known_error": "In our tests its isomer shifts missed 6 measured ones by 6 mm/s on average, of a range of 92."}, "notes": ["The parameters are for atoms at rest. They are calculated with harder PAW data than usual. Velocities are for the γ ray of 59.54 keV. The coupling is eQVzz, for the ground level's tabulated quadrupole moment Q of +3886 mb (Stone, IAEA, INDC(NDS)-0833, 2021).", "The isomer shift is against NpAl₂, from the density at the nucleus by a straight line that is fitted to the measured shifts of 6 sites. So few sites, of which only one is in a metal, make the known error itself unsure. The one of Np(VI) was missed by 16 mm/s when it was left out of the fit. We haven't compared this nucleus's calculated couplings with measured ones.", "Spin–orbit coupling is left out, which can move the gradients at and beside Np and Sb. In our tests it moved some heavy elements' by next to nothing, and Bi's in Bi₂Se₃ by over half.", "The gradients are those of the magnetic state, whose order, uneven filling of the orbitals or slight distortion can give a site a gradient or an asymmetry that the structure's symmetry forbids.", "The remaining notes are on the crystal's structure and ground state.", "A real form can lie above another if it is made at high pressure or temperature. DFT can also misrank two forms, as r²SCAN puts rutile above anatase, and hcp Co above bcc.", "A partly filled 5f shell has several states in r²SCAN, and a calculation can end in one that is up to 0.1 eV per atom above the lowest, with another gap and another ranking of the magnetic orders. In our tests, r²SCAN's volumes for metals with moments on uranium, plutonium or americium ran from 6% too small to 15% too large.", "The ground state's moments on neptunium are the spins alone, without the orbital moments that spin–orbit coupling brings. The real moments on neptunium, and their order, may be quite different, and in many such metals they vanish.", "DFT can miss strong correlation in the 5f bands of neptunium, so the real states at the Fermi level may be quite different.", "r²SCAN+rVV10 can give a metal moments that are too large, or that the real one lacks, and can choose the wrong order."], "caution": "The crystal's structure or ground state is in some doubt; see the notes after the results.", "structure": {"cell": {"a": 3.997, "c": 3.439}, "sites": [["Np", "1a", 0, 0, 0], ["Sb", "1d", 0.5, 0.5, 0.5]], "relaxed_in": "r²SCAN+rVV10", "starting_structure": "a calculated one from the Materials Project"}, "values": {"sites": {"Np": {"isomer_shift_mm_per_s": 15, "quadrupole_coupling_mm_per_s": null}}}, "ground_state": {"method": "r²SCAN+rVV10", "program": "dft", "energy_above_hull_meV_per_atom": 143, "magnetic_order": "ferromagnetic", "kind_of_order_is_decided_in_this_method": false}, "notes_on_the_results": {"notes": ["At Np the calculation gives a quadrupole coupling eQVzz of +26.30 mm/s, from Vzz = +13.4 along c (towards a neighbouring Np) and η = 0.05, with Vzz in 10²¹ V/m².", "No quadrupole coupling is given as a value, since the f shell may be partly filled, and this calculation can't be relied on for which of its orbitals are filled.", "No hyperfine field is given, since at Np it usually comes mostly from the 5f electrons' orbital moment, which needs spin–orbit coupling.", "The remaining notes are on the crystal's structure and ground state.", "The crystal lies 143 meV per atom above another structure of this formula, a measured one (COD 1538581) in space group Fm-3m.", "The magnetic order is undecided, since the states that were compared may fill their orbitals differently."]}, "run_times": {"this_property": ["r²SCAN+rVV10 single point with electric field gradients, 2 runs (8 atoms, spin-polarised, 800 eV cutoff): 6.1 min (864 k-points) and 14 min (1,920 k-points) on 16 vCPUs (AMD EPYC)."]}}